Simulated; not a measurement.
{"formula": "ScGe2", "space_group": "Cmcm", "property": "surface energy and work function", "of": {"face": "(0 1 0)", "termination": "half a plane of Ge, with Sc at 2.22 Å beneath it as cut"}, "method": {"name": "r²SCAN on a slab", "program": "dft", "known_error": "In our r²SCAN tests, work functions were 0.2 eV too low on average and up to 0.7 (37 faces of 16 crystals), and five elements' mean surface energies within 21% of measurement; compounds' are untested."}, "notes": ["The surface stress is rough: in our test on one face of a metal, it went from 0.8 to 1.9 N/m with the mesh and the thickness.", "The cut leaves half of one plane on each side, and a face that ends in a whole plane can have very different values.", "The cut breaks 27.4 Sc–Ge (2.92 to 2.94 Å) and 13.7 Ge–Ge (2.70 Å) bonds per nm², for the two new faces together.", "The slab is bare and stoichiometric. A learned potential (PET-OMat) chose its cut and starting positions, from which r²SCAN relaxed it. A reconstruction may have been missed, and no other thickness was tried."], "caution": "Some of these results are doubtful; see the notes after them.", "structure": {"cell": {"a": 3.862, "b": 15.096, "c": 3.786}, "sites": [["Sc", "4c", 0, 0.103, 0.25], ["Ge", "4c", 0, 0.4444, 0.25], ["Ge", "4c", 0, 0.7482, 0.25]], "relaxed_in": "r²SCAN", "starting_structure": "a calculated one from the Materials Project", "slab": {"atoms": 24, "thickness_A": 15.1, "surface_cell": {"a": 3.79, "b": 7.72, "gamma": 90.0}}}, "values": {"surface_energy_J_per_m2": 1.1, "work_function_eV": 4.89, "tensile_surface_stress_averaged_over_directions_N_per_m": -0.3, "outer_atoms_move_out_from_slab_middle_A": {"Ge": {"least": -0.58, "greatest": 0.3}}}, "ground_state": {"method": "r²SCAN", "program": "dft", "energy_above_hull_meV_per_atom": 21, "magnetic_order": "none"}, "notes_on_the_results": {"notes": ["Relaxing forms new Ge–Ge bonds of 2.68 Å in place of severed ones.", "It moves Ge atoms by up to 1.5 Å, so the values are of a face that has rearranged, and may no longer end as it was cut.", "Another cut of this face gives 1.28 J/m², as the mean of its two sides.", "The remaining notes are on the crystal's structure and ground state.", "An estimate puts this formula's other structure higher. It rests on a stored DFT result in the DFT code's r²SCAN."]}, "run_times": {"this_property": ["The learned potential PET-OMat, first guess at the structure, which DFT may not use (6 atoms): 8 s on 4 vCPUs (Intel Xeon).", "The learned potential PET-OMat, screening and relaxations of candidate slabs, 4 runs (at most 112 atoms): from 29 s (1 face) to 2.1 min (13 faces) on 16 vCPUs, summing to 3.8 min.", "r²SCAN relaxation in a fixed cell, 5 runs (cell with vacuum): from 68 s (12 atoms, 100 k-points, 5 steps) to 12 min (48 atoms, 30 k-points, 6 steps) on 16 vCPUs (AMD EPYC), summing to 20 min.", "r²SCAN single point, 9 runs: from 10 s (6 atoms, 1,890 k-points) to 3.0 min (48 atoms, 56 k-points, cell with vacuum) on 16 vCPUs, summing to 8.0 min.", "r²SCAN single point (6 atoms, 1,764 k-points): 66 s on 4 vCPUs (AMD EPYC).", "Together these used 8.5 vCPU-hours.", "These runs were for 5 cuts of its faces together."]}}